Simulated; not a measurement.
{"formula": "Rb2TlBiF6", "space_group": "P2_1/c", "property": "orbital make-up of the electronic states", "method": {"name": "r²SCAN, with Löwdin's projections of the states", "program": "our DFT code", "known_error": "In our tests on 61 crystals, our DFT code and VASP agreed within 0.05 eV on a centre and 1 point on a share nine times in ten, but another choice of orbitals often changes a share by 10 to 60% of itself, and typically moves a centre by 0.1 eV, or by 0.3 for an early metal's d and 0.7 for a metal's p."}, "notes": ["Our DFT code projects the states on free atoms' orbitals, made orthogonal by Löwdin's method, and our own script averages over energy, so counts and shares are approximate.", "A shell's centre is the mean energy of the middle 80% of its filled states, over all its element's atoms, and its marks are the means around their 10% and 90% points. Its count includes its share of the bonds, so a formally empty shell has one too.", "What a shell has below the lowest energy that is counted, as in the 2s bands of N, O and F, is left out, so its count can be short.", "Energies are from the valence-band top, and states are counted down to −12 eV, or −17 for Rb 4p, Tl 6s and Bi 6s. A shell may have gaps between its marks, so its centre is a mean and needn't be a level. Weight in a distant band can pull a mark far out, and the centre too.", "The shares of the highest filled and the lowest empty state are means over any states that are degenerate with them. Those within 0.3 eV can differ, since a flatter band nearby can outweigh that state.", "The rest of the states lies in shells that aren't named, such as most elements' outer s, or in no orbital, as between the atoms. Most metals' empty p shells aren't projected on, so their neighbours' counts and shares take in part of that weight.", "These states are calculated without spin–orbit coupling, which would split Bi 6p, Rb 4p and Tl 6p.", "The remaining notes are on the crystal's structure and ground state.", "Without spin–orbit coupling, the gap in r²SCAN of a compound of Pb, Bi or Po can be far wider than the real one, as it is in PbTe and Bi₂Te₃.", "With spin–orbit coupling a gap in r²SCAN is usually too narrow, so it needn't be nearer the real one than the gap without."], "caution": "The crystal's structure or ground state is in some doubt; see the notes after the results.", "structure": {"cell": {"a": 6.621, "b": 6.92, "c": 11.394, "beta": 124.44}, "sites": [["Rb", "4e", 0.2266, 0.0534, 0.746], ["Tl", "2a", 0, 0, 0], ["Bi", "2d", 0.5, 0, 0.5], ["F", "4e", 0.1757, 0.1811, 0.451], ["F", "4e", 0.2536, 0.7354, 0.4282], ["F", "4e", 0.3894, 0.0583, 0.2751]], "relaxed_in": "r²SCAN", "starting_structure": "a calculated one from the Alexandria database"}, "values": {"filled_shells": {"Rb 4p": {"electrons_per_atom": 6.0, "centre_eV": -9.45, "lower_mark_eV": -9.6, "upper_mark_eV": -9.4}, "Tl 6s": {"electrons_per_atom": 1.9, "centre_eV": -2.96, "lower_mark_eV": -5.4, "upper_mark_eV": -0.8}, "Tl 6p": {"electrons_per_atom": 0.4, "centre_eV": -3.76, "lower_mark_eV": -7.3, "upper_mark_eV": -1.8}, "Bi 6s": {"electrons_per_atom": 1.8, "centre_eV": -8.05, "lower_mark_eV": -10.0, "upper_mark_eV": -0.8}, "Bi 6p": {"electrons_per_atom": 1.0, "centre_eV": -4.69, "lower_mark_eV": -5.3, "upper_mark_eV": -3.7}, "F 2p": {"electrons_per_atom": 5.7, "centre_eV": -3.4, "lower_mark_eV": -4.8, "upper_mark_eV": -2.5}}, "shares_within_0.3_eV_of_the_valence_band_top_percent": {"F 2p": 58, "Tl 6s": 23, "Bi 6s": 16, "Tl 6p": 1, "Bi 6p": 1, "the rest": 1}, "shares_within_0.3_eV_of_the_conduction_band_bottom_percent": {"Tl 6p": 39, "Bi 6p": 29, "F 2p": 10, "the rest": 22}, "shares_of_the_highest_filled_state_percent": {"F 2p": 59, "Tl 6s": 24, "Bi 6s": 17, "the rest": 1}, "shares_of_the_lowest_empty_state_percent": {"Tl 6p": 37, "Bi 6p": 27, "F 2p": 10, "the rest": 26}}, "ground_state": {"method": "r²SCAN", "program": "our DFT code", "energy_above_hull_meV_per_atom": 36, "magnetic_order": "none"}, "notes_on_the_results": {"notes": ["The highest energy at which Rb 4p holds most of the states is −9.30 eV, and the next band begins 3.75 eV above that.", "The remaining notes are on the crystal's structure and ground state.", "Learned potentials relaxed some other structures of this formula and put them higher, and DFT didn't calculate them, so one may still be lower."]}, "run_times": {"this_property": ["Our DFT code, r²SCAN single point with density of states (20 atoms, 48 k-points, 432-point k-mesh for the density of states): 63 s on 16 vCPUs (Intel Xeon)."]}}